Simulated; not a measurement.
{"formula": "Mn2Fe", "space_group": "P-62m", "property": "Bader charges", "method": {"name": "r²SCAN, with Bader's analysis of the density", "program": "our DFT code", "known_error": "In our tests on over 100 crystals, our DFT code's and VASP's mean charges of an element differed by 0.01 e in the median, and by about 0.3 e at most, in perchlorates, where our DFT code's match a calculation with all the electrons."}, "notes": ["A Bader charge is not an oxidation state: in a salt it's usually smaller, and in an alloy it also counts how the atoms share the space.", "Our own script averages the atoms' charges, and gives any maximum of the density on a bond between two like atoms of a non-metal or metalloid to those atoms.", "Electrons between the atoms, as in an electride, count as an atom's unless the density has a maximum there.", "The remaining notes are on the crystal's structure and ground state.", "r²SCAN puts the magnetic metals Cr, Fe and Co too low in energy beside many of their compounds, so one that has been made can seem unstable, most of all where that element is among its competing phases.", "r²SCAN can give a metal moments that are too large, or that the real one lacks, and can choose the wrong order.", "r²SCAN's large moments on Mn made several metals' volumes over 5% too large in our tests."], "caution": "The crystal's structure or ground state is in some doubt; see the notes after the results.", "structure": {"cell": {"a": 7.42, "c": 2.626}, "sites": [["Mn", "3f", 0.3554, 0, 0], ["Mn", "3g", 0.6901, 0, 0.5], ["Fe", "1a", 0, 0, 0], ["Fe", "2d", "1/3", "2/3", 0.5]], "relaxed_in": "r²SCAN", "starting_structure": "a calculated one from the Alexandria database"}, "values": {"mean_charges_e": {"Mn": 0.18, "Fe": -0.35}, "mean_basin_volumes_Å3": {"Mn": 13.5, "Fe": 14.8}}, "ground_state": {"method": "r²SCAN", "program": "our DFT code", "energy_above_hull_meV_per_atom": 151, "magnetic_order": "ferromagnetic"}, "notes_on_the_results": {"notes": ["The remaining notes are on the crystal's structure and ground state.", "Another structure of this formula, one from Alexandria in space group I4/mmm, lies 100 meV per atom below the crystal."]}, "run_times": {"this_property": ["Our DFT code, r²SCAN single point with Bader charges (9 atoms, 931 k-points, spin-polarised): 3.1 min on 4 vCPUs (Intel Xeon)."]}}